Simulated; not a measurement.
{"formula": "Al4C3", "space_group": "R-3m", "property": "point defect", "of": {"defect": "interstitial Al"}, "method": {"name": "DD-RSH-CAM supercell at one k-point, with the atoms held where r²SCAN left them after a search in PBEsol, and corrected for its size", "program": "VASP 6.6.1, with our DFT code for the band gap and the permittivities, and pydefect 0.10.1 for the correction", "known_error": "This sort of defect wasn't checked systematically, but donors' levels deeper than 0.1 eV were 0.4 eV from measured ones on average, and anion vacancies' 0.2 eV."}, "notes": ["Charges from +3 to +1 were calculated, in a supercell of 63 atoms whose images lie 9.8 Å apart. There, at one k-point, VASP relaxed seven defect structures with PBEsol, and then, with r²SCAN, the best at each charge that the defect held. A relaxation stops, often at its first step in the second functional, once it is predicted to gain under 4 meV more in the first or 8 meV in the second, and that gain is counted. One that runs out of steps may have up to 50 meV left. The size correction (after Kumagai and Oba) uses a static permittivity of 15.3 to 17.1 by axis.", "Each charge's spin was chosen in PBEsol, at a k-point that splits degenerate levels, so a higher one may be the true one. Only a few of its possible places were calculated, so a lower one may have been missed. Only the nearest neighbours are listed, so longer bonds may be left out.", "A shallow level's depth isn't the hybrid's own, since the model takes its mass and permittivity from the study in r²SCAN.", "The remaining notes are on the crystal's structure and ground state.", "The gap in r²SCAN is typically 20 to 30% too narrow, by our tests."], "caution": "Some of these results are doubtful; see the notes after them.", "values": {"host_band_gap_eV": 2.32, "stable_charges": [3, 2, 1, 0], "further_charges_may_be_stable": true, "transition_levels": [{"charges": "+3/+2", "above_valence_band_eV": 1.12, "below_conduction_band_eV": 1.19}, {"charges": "+2/+1", "above_valence_band_eV": 1.59, "below_conduction_band_eV": 0.72}, {"charges": "+1/0", "above_valence_band_eV": 2.3, "below_conduction_band_eV": 0.02, "kind": "shallow donor"}]}, "structure": {"cell": {"a": 3.337, "c": 24.948}, "sites": [["Al", "6c", 0, 0, 0.1301], ["Al", "6c", 0, 0, 0.2935], ["C", "3a", 0, 0, 0], ["C", "6c", 0, 0, 0.2168]], "relaxed_in": "r²SCAN", "starting_structure": "a measured one from the Crystallography Open Database"}, "ground_state": {"method": "r²SCAN", "program": "our DFT code", "energy_above_hull_meV_per_atom": 0, "magnetic_order": "none"}, "notes_on_the_results": {"notes": ["VASP then ran DD-RSH-CAM on three of the defect's structures and on the perfect cell, with the atoms held. Those are the states that were stable in r²SCAN or might become so, and the hybrid hasn't tested any other charge. The valence-band top is the perfect cell's highest level, moved by r²SCAN's step from its k-point to the true top, and the gap of 2.3 eV is DD-RSH-CAM's by our DFT code. DD-RSH-CAM's share of exact exchange falls from 100% at short range to 14% at long range, which is the inverse of the crystal's electronic permittivity, and is half way between at 0.4 Å.", "As the Fermi level rises through the gap, the defect's charge goes from +3 to +2, then +1, then 0. (+3/+2) lies 1.12 eV above the valence-band top and 1.19 eV below the conduction-band bottom. (+2/+1) lies 1.59 eV above the valence-band top and 0.72 eV below the conduction-band bottom. (+1/0) is shallow: no supercell had that charge, and a hydrogen-like model with a calculated band mass of 0.36 free-electron masses binds it by roughly 0.019 eV. No negative state was found to be stable in the gap.", "Counting from the valence-band top, the study from r²SCAN's energies, in HSE06's gap of 2.2 eV, has (+3/+2) at 1.01 eV; (+2/+1) at 1.57 eV; (+1/0) shallow, about 0.019 eV from its own band's edge by a hydrogen-like model. That puts (+3/+2) 1.15 eV and (+2/+1) 0.59 eV below HSE06's conduction-band bottom.", "At a charge of +3, it has 3 C at 1.95 Å. At a charge of +2, with one unpaired electron and 37% of the atoms' spin on one Al, it has 3 C at 1.96 Å. At a charge of +1, it has 3 C at 1.97 Å.", "No run was made at a charge of 0, so a deeper state there isn't ruled out. No run was made at a negative charge, since the search stops where PBEsol shows no level of the defect's own for more electrons, so such a state isn't ruled out. No search was made for a distortion that traps its electron on the host's atoms, and one so light is taken to stay free."]}, "run_times": {"this_property": ["Our DFT code, r²SCAN DFPT permittivity and Born charges with their ground state (7 atoms, 256 k-points, 256-point k-mesh for the field's response in a reduced basis): 16 s on 16 vCPUs (AMD EPYC).", "Our DFT code, RPA@r²SCAN dielectric matrix at one q-point with its ground state (7 atoms, 16 k-points, 720 empty bands, 150 eV screening cutoff): 12 s on 4 vCPUs (Intel Xeon).", "Our DFT code, DD-RSH-CAM single point (7 atoms, 121 k-points): 12 s on 16 vCPUs (Intel Xeon).", "Our DFT code, DD-RSH-CAM's screened stand-in single point with band energies (7 atoms, 121 k-points, bands at 3 k-points): 17 s on 16 vCPUs (Intel Xeon).", "Our DFT code, r²SCAN single point (7 atoms, 121 k-points): 3 s on 4 vCPUs (AMD EPYC).", "Our DFT code, HSE06 single point with band energies (7 atoms, 121 k-points, bands at 3 k-points): 17 s on 16 vCPUs (AMD EPYC).", "Our DFT code, r²SCAN single point with band energies (7 atoms, 432 k-points, bands at 4 k-points): 2 s on 4 vCPUs (AMD EPYC).", "Our DFT code, r²SCAN DFPT Γ-point phonons, permittivity and Born charges with their ground state (7 atoms, 256 k-points, 256-point k-mesh for the field's response in a reduced basis): 94 s on 16 vCPUs (Intel Xeon).", "pydefect, finite-size charge corrections, 13 runs: 2 to 3 s each on 4 vCPUs, summing to 32 s.", "Its runs, timed or not, include those on the perfect crystal, and the semilocal search for the defect's structures."]}}